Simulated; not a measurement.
{"formula": "Y2PS", "space_group": "R-3m", "property": "orbital make-up of the electronic states", "method": {"name": "r²SCAN, with Löwdin's projections of the states", "program": "our DFT code", "known_error": "In our tests on 61 crystals, our DFT code and VASP agreed within 0.05 eV on a centre and 1 point on a share nine times in ten, but another choice of orbitals often changes a share by 10 to 60% of itself, and typically moves a centre by 0.1 eV, or by 0.3 for an early metal's d and 0.7 for a metal's p."}, "notes": ["Our DFT code projects the states on free atoms' orbitals, made orthogonal by Löwdin's method, and our own script averages over energy, so counts and shares are approximate.", "A shell's centre is the mean energy of the middle 80% of its filled states, over all its element's atoms, and its marks are the means around their 10% and 90% points. Its count includes its share of the bonds, so a formally empty shell has one too.", "Energies are from the Fermi level, and states are counted down to −17 eV. A shell may have gaps between its marks, so its centre is a mean and needn't be a level. Weight in a distant band can pull a mark far out, and the centre too.", "Densities of states are of both spins, and are converged to about 5%, except beside narrow peaks and in dips. Those at the Fermi level are averaged over about 0.1 eV, so beside a steep edge they take in its tail.", "The rest of the states lies in shells that aren't named, such as most elements' outer s, or in no orbital, as between the atoms. Most metals' empty p shells aren't projected on, so their neighbours' counts and shares take in part of that weight.", "The d shell of Y is wide enough to take in part of the neighbours' states, so its weight in the filled states and at the Fermi level can be too high."], "values": {"filled_shells": {"Y 4d": {"electrons_per_atom": 2.0, "centre_eV": null, "lower_mark_eV": null, "upper_mark_eV": -0.5}, "P 3p": {"electrons_per_atom": 4.0, "centre_eV": -3.39, "lower_mark_eV": -4.6, "upper_mark_eV": -2.7}, "S 3p": {"electrons_per_atom": 4.7, "centre_eV": -5.18, "lower_mark_eV": -6.0, "upper_mark_eV": -3.9}}, "states_at_the_fermi_level_per_eV_per_atom": 0.31, "mean_states_per_eV_per_atom_in_ranges_from_the_fermi_level": {"−1.5 to 0 eV": 0.16, "−0.3 to 0 eV": 0.29, "0 to 0.3 eV": 0.32, "0 to 1.5 eV": 0.46}, "shares_at_the_fermi_level_percent": {"Y 4d": 82, "S 3p": 6, "P 3p": 6, "the rest": 6}, "states_at_the_fermi_level_per_eV_per_atom_of_its_element": {"Y 4d": 0.51, "P 3p": 0.071, "S 3p": 0.072}}, "structure": {"cell": {"a": 3.965, "c": 19.459}, "sites": [["Y", "6c", 0, 0, 0.253], ["P", "3a", 0, 0, 0], ["S", "3b", 0, 0, 0.5]], "relaxed_in": "r²SCAN", "starting_structure": "a calculated one from the Materials Project"}, "ground_state": {"method": "r²SCAN", "program": "our DFT code", "energy_above_hull_meV_per_atom": 0, "magnetic_order": "none"}, "notes_on_the_results": {"notes": ["Part of Y 4d lies far down, among the s bands, which pull its lower mark down to −10.3 eV, and can pull its centre too, which comes out at −4.00 eV, so neither is given as a value.", "Within 1.5 eV of the Fermi level the density of states, per eV and atom and averaged over about 0.1 eV, is highest (0.67) at the upper end of that range. Within 1.5 eV of the Fermi level it is lowest (0.039) at the lower end of that range."]}, "run_times": {"this_property": ["Our DFT code, r²SCAN single point with density of states (4 atoms, 11×11×11 k-mesh, 19×19×19 k-mesh for the density of states): 9 s on 16 vCPUs (AMD EPYC)."]}}